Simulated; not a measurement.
{"formula": "Ba3Sc2Bi4", "space_group": "C2/m", "property": "refractive index and optical absorption", "method": {"name": "r²SCAN with spin–orbit coupling, by independent particles, with the shift that would give HSE06's gap without the coupling, and without excitons, local fields or phonons", "program": "dft", "known_error": "In our tests it missed 15 measured gaps of compounds of Tl, Pb or Bi by 0.4 eV on average, mostly too low, and eight refractive indices were 4% too high."}, "notes": ["Each transition is smeared by 0.1 eV, which limits how well an onset is placed.", "The remaining notes are on the crystal's structure and ground state.", "The ground state's two gaps alone don't show whether spin–orbit coupling has inverted the bands.", "Without spin–orbit coupling, the gap in r²SCAN+rVV10 of a compound of Pb, Bi or Po can be far wider than the real one, as it is in PbTe and Bi₂Te₃.", "With spin–orbit coupling a gap in r²SCAN+rVV10 is usually too narrow, unless the bands are inverted, so it needn't be nearer the real one than the gap without."], "values": {"refractive_index_at_long_wavelengths": 3.53, "electronic_permittivity": 12.4, "refractive_index_at_589_nm": 3.3, "refractive_index_at_589_nm_by_polarisation": {"at 27° from c": 3.08, "at 59° from a": 3.23, "along b": 3.63}, "birefringence_at_long_wavelengths": 0.414, "birefringence_at_589_nm": 0.55, "abbe_number": null, "onset_of_direct_absorption_at_1_per_μm_eV": 0.81, "onset_above_band_gap_eV": 0.36, "onset_of_direct_absorption_at_10_per_μm_eV": 1.13, "direct_absorption_at_589_nm_per_μm": 26, "efficiency_of_an_ideal_solar_cell_0.5_μm_thick_by_direct_absorption_percent": 9.5}, "structure": {"cell": {"a": 15.632, "b": 4.926, "c": 10.697, "beta": 122.13}, "sites": [["Ba", "2a", 0, 0, 0], ["Ba", "4i", 0.3682, 0, 0.2673], ["Sc", "4i", 0.3153, 0, 0.6431], ["Bi", "4i", 0.0971, 0, 0.407], ["Bi", "4i", 0.3191, 0, 0.9072]], "relaxed_in": "r²SCAN+rVV10", "starting_structure": "a calculated one from the Alexandria database"}, "ground_state": {"method": "r²SCAN+rVV10", "program": "dft", "energy_above_hull_meV_per_atom": 55, "magnetic_order": "none"}, "notes_on_the_results": {"notes": ["Every transition is moved up by 0.21 eV, which without the coupling would make the least direct gap 0.90 eV, as in HSE06. The coupling narrows r²SCAN's least direct gap by 0.09 eV, to 0.60 eV, which the shift makes 0.81 eV. It narrows r²SCAN's band gap by 0.28 eV, and the same change turns the 0.73 eV in HSE06 into 0.45 eV.", "Up to 8 eV, the mean ε₂, smoothed by 0.1 eV, has peaks of 10 at 2.4 eV and 9.4 at 4.3 eV.", "Light of 589 nm lies above the direct gap, so the index there is the real part of a complex one, which we haven't tested and which can change fast with the wavelength. The mean index doesn't rise from 656 nm to 486, where it is 3.42 and 3.00, so it has no Abbe number.", "Sunlight (AM1.5G) offers 66.8 mA/cm² above the band gap of 0.45 eV, of which a film 500 nm thick on a mirror, with no reflection at its front, absorbs 53.9 by direct transitions. With only the radiative loss of a perfect absorber with that gap, a film's efficiency would be 9.5%.", "Without the coupling, by the same functional and shift, absorption would reach 1 per μm at 0.90 eV, which is 0.17 eV above its band gap of 0.73 eV; at 589 nm the absorption would be 30 per μm and the index 3.44; a film's efficiency would be 21.3%."]}, "run_times": {"this_property": ["r²SCAN single point, 2 runs (9 atoms): 10 s (30 k-points) and 20 s (120 k-points) on 4 vCPUs (AMD EPYC).", "r²SCAN single point with band energies, 2 runs (9 atoms, 81 k-points): 8 s (bands at 49 k-points) and 21 s (bands at 138 k-points) on 16 vCPUs (AMD EPYC).", "r²SCAN single point with band energies (9 atoms, 81 k-points, bands at 30 k-points): 27 s on 4 vCPUs (AMD EPYC).", "HSE06 single point with band energies (9 atoms, 54 k-points, bands at 8 k-points): 29 s on 16 vCPUs (AMD EPYC).", "r²SCAN+SOC single point with band energies (9 atoms, 48 k-points, with a search for the band edges over many further k-points): 15 s on 16 vCPUs (AMD EPYC).", "r²SCAN+SOC ground state and band symmetries (9 atoms, 6×6×6 k-mesh): 1.8 min on 16 vCPUs (AMD EPYC).", "r²SCAN+SOC single point with independent-particle optics (9 atoms, 108 k-points, 864-point k-mesh for the optics, 280 bands): 7.8 min on 16 vCPUs (AMD EPYC).", "r²SCAN single point with independent-particle optics (9 atoms, 108 k-points, 864-point k-mesh for the optics, 140 bands): 64 s on 16 vCPUs (AMD EPYC).", "r²SCAN single point with independent-particle optics (9 atoms, 108 k-points, 140 bands, k·p interpolation between the k-points): 82 s on 4 vCPUs (AMD EPYC).", "Together these used 3.3 vCPU-hours."]}}